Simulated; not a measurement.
{"formula": "Ba3LaInW2O12", "space_group": "R3m", "property": "orbital make-up of the electronic states", "method": {"name": "r²SCAN, with Löwdin's projections of the states", "program": "our DFT code", "known_error": "In our tests on 61 crystals, our DFT code and VASP agreed within 0.05 eV on a centre and 1 point on a share nine times in ten, but another choice of orbitals often changes a share by 10 to 60% of itself, and typically moves a centre by 0.1 eV, or by 0.3 for an early metal's d and 0.7 for a metal's p."}, "notes": ["Our DFT code projects the states on free atoms' orbitals, made orthogonal by Löwdin's method, and our own script averages over energy, so counts and shares are approximate.", "A shell's centre is the mean energy of the middle 80% of its filled states, over all its element's atoms, and its marks are the means around their 10% and 90% points. Its count includes its share of the bonds, so a formally empty shell has one too.", "What a shell has below the lowest energy that is counted, as in the 2s bands of N, O and F, is left out, so its count can be short.", "Energies are from the valence-band top, and states are counted down to −12 eV, or −17 for Ba 5p and In 5s. A shell may have gaps between its marks, so its centre is a mean and needn't be a level. Weight in a distant band can pull a mark far out, and the centre too.", "The shares of the highest filled and the lowest empty state are means over any states that are degenerate with them. Those within 0.3 eV can differ, since a flatter band nearby can outweigh that state.", "The rest of the states lies in shells that aren't named, such as most elements' outer s, or in no orbital, as between the atoms. Most metals' empty p shells aren't projected on, so their neighbours' counts and shares take in part of that weight.", "The empty d shell of Ba is projected on for the shares, and not for the counts.", "The d shells of Ba and La are wide enough to take in part of the neighbours' states, so their weight in the filled states can be too high.", "The f shell of La is empty in the free atom, so its count is mixed in from other states, and its weight in the filled states depends much on the projection.", "r²SCAN puts the empty f levels of La too low, so their share of the lowest empty states can be too high.", "These states are calculated without spin–orbit coupling, which would split Ba 5p, In 5p and W 5d.", "The remaining notes are on the crystal's structure and ground state.", "In a wide-gap oxide of Ti, V, Nb, Ta, Mo or W, the gap in r²SCAN is typically 0 to 15% below the measured edge of absorption, by our tests."], "structure": {"cell": {"a": 5.733, "c": 27.614}, "sites": [["Ba", "3a", 0, 0, 0], ["Ba", "3a", 0, 0, 0.158], ["Ba", "3a", 0, 0, 0.5793], ["La", "3a", 0, 0, 0.4293], ["In", "3a", 0, 0, 0.2892], ["W", "3a", 0, 0, 0.7119], ["W", "3a", 0, 0, 0.8657], ["O", "9b", 0.1577, 0.8423, 0.9093], ["O", "9b", 0.161, 0.839, 0.7457], ["O", "9b", 0.1711, 0.8289, 0.4969], ["O", "9b", 0.1738, 0.8262, 0.3343]], "relaxed_in": "r²SCAN", "starting_structure": "a calculated one from the Materials Project"}, "values": {"filled_shells": {"Ba 5p": {"electrons_per_atom": 5.9, "centre_eV": -10.19, "lower_mark_eV": -10.5, "upper_mark_eV": -8.5}, "La 5d": {"electrons_per_atom": 1.1, "centre_eV": -2.83, "lower_mark_eV": -5.3, "upper_mark_eV": -0.9}, "La 4f": {"electrons_per_atom": 0.2, "centre_eV": -1.79, "lower_mark_eV": -4.1, "upper_mark_eV": -0.5}, "In 5s": {"electrons_per_atom": 0.5, "centre_eV": -5.56, "lower_mark_eV": -5.9, "upper_mark_eV": -2.6}, "In 5p": {"electrons_per_atom": 0.7, "centre_eV": -3.53, "lower_mark_eV": -7.0, "upper_mark_eV": -1.1}, "W 5d": {"electrons_per_atom": 3.1, "centre_eV": -4.0, "lower_mark_eV": -4.9, "upper_mark_eV": -2.9}, "O 2p": {"electrons_per_atom": 5.0, "centre_eV": -1.96, "lower_mark_eV": -4.5, "upper_mark_eV": -0.4}}, "shares_within_0.3_eV_of_the_valence_band_top_percent": {"O 2p": 96, "Ba 5d": 1, "La 5d": 1, "the rest": 2}, "shares_within_0.3_eV_of_the_conduction_band_bottom_percent": {"W 5d": 41, "La 4f": 31, "O 2p": 15, "La 5d": 4, "Ba 5d": 4, "the rest": 3}, "shares_of_the_highest_filled_state_percent": {"O 2p": 98, "the rest": 1}, "shares_of_the_lowest_empty_state_percent": {"W 5d": 52, "La 4f": 17, "O 2p": 15, "Ba 5d": 6, "La 5d": 4, "the rest": 4}}, "ground_state": {"method": "r²SCAN", "program": "our DFT code", "energy_above_hull_meV_per_atom": 50, "magnetic_order": "none"}, "notes_on_the_results": {"notes": ["The highest energy at which Ba 5p holds most of the states is −9.83 eV, and the next band begins 3.85 eV above that."]}, "run_times": {"this_property": ["Our DFT code, r²SCAN single point with density of states, 2 runs (19 atoms, 5×5×5 k-mesh, 12×12×12 k-mesh for the density of states): 43 to 64 s each on 16 vCPUs (AMD EPYC).", "Of these, the runs added for the analysis of the shells (methods run: r²SCAN) used 17 vCPU-minutes.", "Of these, the runs added for the analysis of the band edges (methods run: r²SCAN) used 11 vCPU-minutes.", "A calculation may also rest on runs that weren't added for it."]}}